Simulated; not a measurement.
{"material": "amorphous SiO₂/largely crystalline HfO₂ with an oxide layer of W, at 3.6×10¹⁴ cations/cm²", "family": "thinner and thicker dipole layers between amorphous silica and largely crystalline hafnia", "design": {"dopant": "W", "codopant": null, "share": 50, "cations": 4}, "added_cations_1e14_per_cm2": {"W": 3.63}, "method": "Learned potentials made this structure. NEP89 quenched the two films, and PET-MAD relaxed them, and then, with every mass set to 25 u, melted the middle of the stack at 5000 K, held it at 3200 K for 4.5 ps, cooled it to 1400 K in 9 ps and then to 100 K, and relaxed it. r²SCAN at 500 eV (PAW, Γ point, dipole correction) then relaxed it for up to 12 steps, towards 0.12 eV/Å. Atoms tagged 0 stayed where the potentials put them, and those tagged 2 moved as one body. The undoped stacks' and crystalline oxides' values were calculated beforehand in the DFT code, with the same PAW files. A threshold shift is the vacuum step of a blank, which is the same stack with a layer of HfO₂, less this stack's. The blank's layer has as many cations as this one. What HSE06 adds to the blank is taken from a blank with eight. No cell was tested for whether bonds still join the silica to the hafnia.", "check_against_measurements": "At this dose the method failed its check. With La, Al and Y, mean shifts from the blank were 0.165 V off, where predicting no shift gives 0.166, though the three came out in the measured order. From the stack with no layer, which wasn't the check's zero, they were 0.05 V off. The measured values were interpolated or scaled from other doses, and the other elements and quantities are unchecked at this one. No measured shift was compared for W.", "limits": "There is no silicon channel, gate metal or fixed charge, and the layer was put at the interface by hand. The potentials have no explicit long-range electrostatics. PET-MAD's energies favour large dipoles more than r²SCAN's do, so it probably exaggerates differences between layers. The slab's free faces can set its gap. The melt's height is fixed by an assumed volume for each oxide, which the added thickness mostly repeats.", "note": "This is one small glass. Its step scatters from glass to glass by 0.6 to 1.2 V, depending on the layer, so only the mean of many is a prediction. A state's shares are as the DFT code divides it among the atoms, and another division would give other shares.", "zero_of_the_shifts": "The blank only adds HfO₂ to HfO₂, which should shift nothing, yet its vacuum step lies 0.21 ± 0.05 V from that of the stack with no layer, for an unknown cause. So the zero of these shifts is unsure by about that much, and those from the blank were mostly more negative than the measured ones. This layer's mean shift is negative from the blank and positive from the stack with no layer, so the calculation doesn't show which way it moves a threshold.", "threshold_shift_of_all_cells_V": {"mean": -0.189, "standard_error": 0.075, "cells": 126, "mean_from_the_stack_with_no_layer": 0.023}, "r2SCAN": {"vacuum_step_hafnia_less_silica_eV": -2.789, "slab_gap_eV": 2.832, "highest_filled_state_shares": {"O": 0.97, "Si": 0.03, "Hf": 0.0, "W": 0.0}, "lowest_empty_state_shares": {"O": 0.37, "Si": 0.0, "Hf": 0.07, "W": 0.56}, "threshold_shift_V": 1.398, "largest_force_left_eV_per_angstrom": 0.071, "dopants": {"W": {"effective_coordination_number": 4.35, "oxygen_bond_angstrom": 1.82, "share_of_its_oxygens_on_Si": 0.11, "share_of_its_oxygens_on_Hf": 0.79}}, "Si_O_Si_bridges": 46, "oxygens_on_one_Si": 4, "O_O_bonds": 0}, "structure_from_the_learned_potentials": {"cell_angstrom": [10.5, 10.5, 29.0], "elements": "O O O O O O O O O O Si O O Si O Si O Si Si Si O O Si O Si Si O O O O O O O O O Si Si Si Si O O O O Si Si Si Si O O O O O O Si O Si Si Si O Si Si O O O Si O O O O O O O O O Hf O O Hf O O O O Hf Hf O Hf Hf O O O O O O O Hf Hf Hf O O O Hf O O O O Hf O O O O O Hf Hf O O O O Hf O O O Hf Hf O O Hf Hf O O O Hf O Hf O O Hf Hf O Hf O Hf O O O W O O O O O O O W O O O O W W O", "tags": "1111110101100110011011001100011111101000000011001010110101000101010000002122121222221111211211111221122111122212122222112121221122222111112122111111111111111111", "positions_angstrom": [[1.589, 5.016, 11.903], [5.25, 7.207, 13.905], [10.469, 10.072, 11.076], [1.671, 0.422, 9.412], [9.776, 4.515, 10.996], [10.304, 3.478, 13.34], [4.453, 9.65, 6.924], [10.071, 0.781, 13.334], [8.537, 1.467, 6.475], [8.943, 6.974, 10.901], [3.192, 5.2, 12.079], [7.376, 3.233, 5.162], [0.946, 4.693, 7.164], [3.347, 2.257, 12.637], [5.793, 0.25, 10.806], [6.876, 3.673, 9.086], [5.668, 2.308, 6.687], [6.617, 0.164, 12.211], [1.791, 1.827, 10.212], [7.638, 4.477, 6.203], [7.433, 4.805, 10.088], [6.992, 2.126, 9.545], [7.037, 1.801, 5.947], [3.736, 7.984, 8.983], [0.449, 2.062, 12.873], [0.169, 10.326, 9.534], [4.227, 7.091, 6.576], [0.634, 2.072, 6.755], [2.06, 8.692, 7.057], [9.806, 8.58, 13.013], [1.945, 2.107, 13.451], [3.813, 5.913, 10.715], [8.089, 10.138, 11.809], [0.567, 2.093, 11.254], [9.908, 6.024, 13.16], [10.15, 5.696, 7.188], [9.052, 7.238, 12.518], [1.544, 3.213, 7.493], [5.978, 0.838, 9.334], [6.539, 0.26, 5.57], [0.088, 8.867, 8.89], [5.784, 6.479, 8.552], [7.687, 3.846, 7.701], [4.573, 2.698, 7.813], [6.044, 7.866, 12.668], [4.753, 6.965, 9.833], [0.469, 8.68, 7.308], [9.09, 5.178, 6.062], [5.625, 7.598, 11.085], [5.279, 3.87, 8.728], [4.364, 1.548, 13.626], [10.352, 9.984, 6.532], [3.114, 1.689, 11.123], [9.574, 10.051, 12.391], [9.738, 0.863, 8.662], [0.063, 4.77, 12.379], [5.798, 6.813, 6.945], [8.896, 5.542, 10.138], [4.536, 1.378, 8.769], [9.944, 0.983, 7.062], [3.575, 8.362, 7.394], [7.518, 7.283, 12.974], [6.461, 5.6, 6.116], [1.764, 0.24, 19.078], [6.073, 9.755, 6.787], [3.888, 3.749, 12.262], [9.519, 5.755, 8.681], [6.605, 8.215, 6.635], [3.15, 3.108, 7.152], [6.627, 10.364, 8.202], [1.504, 2.949, 9.081], [10.481, 7.232, 6.79], [4.655, 1.408, 22.02], [10.424, 9.83, 17.443], [1.153, 8.129, 23.41], [1.15, 9.383, 21.827], [9.762, 4.762, 16.553], [6.402, 5.544, 22.31], [4.685, 5.26, 18.322], [1.155, 6.657, 22.022], [6.401, 4.17, 23.78], [8.149, 9.385, 21.827], [9.902, 5.546, 22.31], [4.655, 2.877, 23.412], [3.349, 5.826, 13.56], [1.204, 3.854, 19.708], [10.279, 1.138, 18.446], [8.2, 0.342, 18.247], [8.152, 6.66, 22.02], [6.468, 7.908, 19.962], [2.948, 2.715, 19.968], [1.156, 4.132, 21.83], [3.298, 6.25, 16.271], [1.277, 7.619, 18.116], [10.137, 6.294, 18.124], [0.99, 8.942, 19.621], [4.67, 3.879, 19.744], [2.904, 1.73, 23.838], [2.902, 4.171, 23.788], [2.898, 1.054, 16.488], [8.116, 4.112, 19.699], [9.898, 1.731, 23.837], [2.904, 6.981, 23.838], [6.389, 5.257, 20.184], [9.902, 10.426, 20.165], [5.892, 2.246, 14.649], [9.65, 7.927, 19.453], [6.402, 9.421, 23.785], [8.153, 1.413, 22.012], [4.653, 6.66, 22.018], [2.884, 8.21, 19.997], [9.9, 0.295, 22.311], [2.981, 6.522, 18.421], [6.401, 6.978, 23.837], [9.902, 6.981, 23.836], [4.659, 9.384, 21.825], [4.65, 4.132, 21.829], [2.902, 0.295, 22.31], [4.6, 7.811, 18.148], [9.989, 5.241, 20.109], [1.152, 1.408, 22.027], [4.765, 9.003, 19.742], [4.654, 8.129, 23.41], [8.4, 9.766, 15.248], [2.903, 9.422, 23.779], [8.153, 2.879, 23.406], [6.3, 1.322, 18.327], [7.724, 3.398, 14.871], [8.153, 4.137, 21.824], [6.407, 1.728, 23.835], [8.152, 8.129, 23.411], [9.901, 4.172, 23.781], [6.405, 0.292, 22.309], [2.905, 5.322, 20.185], [7.432, 8.475, 17.762], [6.29, 6.57, 18.289], [8.063, 9.254, 19.716], [4.412, 0.209, 18.687], [1.153, 2.881, 23.414], [6.411, 10.49, 20.128], [2.904, 5.543, 22.315], [9.898, 9.422, 23.782], [1.35, 2.469, 18.082], [4.999, 4.132, 14.956], [8.767, 3.337, 16.295], [6.436, 2.737, 19.812], [9.762, 1.877, 16.483], [6.205, 1.297, 16.329], [5.888, 9.44, 12.976], [5.983, 6.293, 16.24], [1.337, 5.136, 18.192], [8.143, 5.7, 18.377], [3.013, 1.484, 18.121], [6.87, 1.456, 13.118], [9.788, 2.764, 19.584], [9.538, 7.456, 16.457], [4.532, 2.605, 18.024], [4.591, 5.895, 15.085], [8.878, 9.089, 16.73], [7.692, 3.168, 17.748]]}, "structure_after_r2SCAN": {"cell_angstrom": [10.5, 10.5, 29.0], "elements": "O O O O O O O O O O Si O O Si O Si O Si Si Si O O Si O Si Si O O O O O O O O O Si Si Si Si O O O O Si Si Si Si O O O O O O Si O Si Si Si O Si Si O O O Si O O O O O O O O O Hf O O Hf O O O O Hf Hf O Hf Hf O O O O O O O Hf Hf Hf O O O Hf O O O O Hf O O O O O Hf Hf O O O O Hf O O O Hf Hf O O Hf Hf O O O Hf O Hf O O Hf Hf O Hf O Hf O O O W O O O O O O O W O O O O W W O", "tags": "1111110101100110011011001100011111101000000011001010110101000101010000002122121222221111211211111221122111122212122222112121221122222111112122111111111111111111", "positions_angstrom": [[1.569, 4.986, 11.834], [5.09, 7.452, 13.784], [10.606, 10.018, 11.083], [1.676, 0.422, 9.356], [9.736, 4.504, 10.985], [10.311, 3.482, 13.329], [4.453, 9.65, 6.924], [10.146, 0.761, 13.313], [8.537, 1.467, 6.475], [8.907, 6.974, 10.885], [3.174, 5.189, 11.958], [7.376, 3.233, 5.162], [0.946, 4.693, 7.164], [3.35, 2.257, 12.563], [5.788, 0.227, 10.788], [6.876, 3.673, 9.086], [5.668, 2.308, 6.687], [6.723, 0.259, 12.115], [1.786, 1.811, 10.176], [7.638, 4.477, 6.203], [7.407, 4.817, 10.088], [6.991, 2.127, 9.554], [7.037, 1.801, 5.947], [3.736, 7.984, 8.983], [0.473, 2.066, 12.846], [0.182, 10.321, 9.524], [4.227, 7.091, 6.576], [0.634, 2.072, 6.755], [2.06, 8.692, 7.057], [9.69, 8.59, 12.992], [1.971, 2.149, 13.412], [3.827, 5.898, 10.634], [8.2, 10.302, 11.651], [0.568, 2.09, 11.23], [9.9, 6.027, 13.125], [10.15, 5.696, 7.188], [8.993, 7.219, 12.498], [1.544, 3.213, 7.493], [5.978, 0.838, 9.334], [6.539, 0.26, 5.57], [0.088, 8.867, 8.89], [5.784, 6.479, 8.552], [7.687, 3.846, 7.701], [4.573, 2.698, 7.813], [6.058, 7.958, 12.599], [4.762, 6.981, 9.802], [0.469, 8.68, 7.308], [9.09, 5.178, 6.062], [5.606, 7.661, 11.046], [5.279, 3.87, 8.728], [4.398, 1.559, 13.522], [10.352, 9.984, 6.532], [3.106, 1.659, 11.08], [9.628, 10.064, 12.335], [9.738, 0.863, 8.662], [0.049, 4.768, 12.339], [5.798, 6.813, 6.945], [8.871, 5.541, 10.12], [4.536, 1.378, 8.769], [9.944, 0.983, 7.062], [3.575, 8.362, 7.394], [7.45, 7.198, 12.961], [6.461, 5.6, 6.116], [1.723, 0.548, 18.756], [6.073, 9.755, 6.787], [3.883, 3.75, 12.184], [9.519, 5.755, 8.681], [6.605, 8.215, 6.635], [3.15, 3.108, 7.152], [6.627, 10.364, 8.202], [1.504, 2.949, 9.081], [10.481, 7.232, 6.79], [4.609, 1.71, 21.689], [10.392, 10.111, 17.144], [1.107, 8.431, 23.079], [1.104, 9.685, 21.496], [9.746, 5.052, 16.234], [6.356, 5.846, 21.978], [4.634, 5.552, 18.045], [1.109, 6.96, 21.691], [6.355, 4.472, 23.449], [8.103, 9.687, 21.496], [9.856, 5.848, 21.978], [4.609, 3.179, 23.08], [3.336, 5.886, 13.4], [1.16, 4.151, 19.38], [10.238, 1.433, 18.102], [8.172, 0.598, 17.909], [8.106, 6.962, 21.688], [6.429, 8.212, 19.67], [2.904, 3.009, 19.645], [1.11, 4.434, 21.499], [3.233, 6.483, 16.042], [1.225, 7.906, 17.799], [10.102, 6.586, 17.77], [0.939, 9.255, 19.272], [4.636, 4.162, 19.425], [2.858, 2.032, 23.506], [2.856, 4.473, 23.457], [2.866, 1.281, 16.182], [8.091, 4.408, 19.363], [9.852, 2.033, 23.506], [2.858, 7.283, 23.506], [6.358, 5.548, 19.862], [9.857, 10.731, 19.844], [5.9, 2.462, 14.387], [9.603, 8.222, 19.128], [6.356, 9.723, 23.454], [8.107, 1.715, 21.68], [4.607, 6.962, 21.687], [2.835, 8.534, 19.665], [9.854, 0.597, 21.979], [2.933, 6.826, 18.117], [6.355, 7.281, 23.505], [9.856, 7.283, 23.504], [4.613, 9.686, 21.494], [4.604, 4.434, 21.498], [2.856, 0.597, 21.978], [4.571, 8.092, 17.845], [9.955, 5.536, 19.785], [1.106, 1.71, 21.696], [4.727, 9.3, 19.411], [4.608, 8.431, 23.078], [8.322, 10.054, 14.952], [2.857, 9.724, 23.447], [8.107, 3.181, 23.075], [6.267, 1.604, 18.02], [7.682, 3.693, 14.548], [8.107, 4.439, 21.493], [6.361, 2.03, 23.503], [8.106, 8.432, 23.08], [9.855, 4.475, 23.45], [6.359, 0.594, 21.978], [2.848, 5.62, 19.873], [7.375, 8.759, 17.452], [6.255, 6.848, 17.977], [8.025, 9.529, 19.4], [4.367, 0.515, 18.388], [1.107, 3.183, 23.083], [6.378, 10.792, 19.798], [2.858, 5.845, 21.983], [9.852, 9.724, 23.451], [1.321, 2.765, 17.734], [4.964, 4.302, 14.801], [8.765, 3.621, 15.937], [6.414, 3.04, 19.475], [9.731, 2.137, 16.151], [6.213, 1.529, 16.056], [6.119, 9.524, 12.958], [5.988, 6.479, 15.991], [1.296, 5.424, 17.874], [8.119, 5.999, 18.071], [2.974, 1.789, 17.79], [6.918, 1.627, 12.916], [9.76, 3.059, 19.26], [9.487, 7.762, 16.131], [4.495, 2.897, 17.691], [4.538, 6.065, 14.894], [8.82, 9.389, 16.43], [7.701, 3.47, 17.403]]}, "run_times": ["melt and quench of 2 cells with the learned potential PET-MAD, 64 runs (160 atoms): 2,167 to 4,503 s each on 4 vCPUs (AMD EPYC, Intel Xeon).", "r²SCAN relaxation, 128 runs (160 atoms): 120 to 863 s each on 16 vCPUs (AMD EPYC, Intel Xeon).", "HSE06 single point, 4 runs (160 atoms): 440 to 1,287 s each on 16 vCPUs (AMD EPYC, Intel Xeon)."]}